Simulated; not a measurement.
{"formula": "MgGaF5", "space_group": "C222_1", "property": "point defect", "of": {"defect": "interstitial Mg"}, "method": {"name": "r²SCAN supercell at one k-point, searched from several starting structures in PBEsol, corrected for its size, and set against HSE06's band edges", "program": "VASP 6.6.1, with our DFT code for the band edges and the permittivity, and pydefect 0.10.1 for the correction"}, "notes": ["Charges from +2 to 0 were calculated, in a supercell of 84 atoms whose images lie 10.0 Å apart. There, at one mean-value k-point, away from Γ, VASP relaxed six defect structures with PBEsol, and then, with r²SCAN, the best at each charge that the defect held. A relaxation stops, often at its first step in the second functional, once it is predicted to gain under 4 meV more in the first or 8 meV in the second, and that gain is counted. One that runs out of steps may have up to 50 meV left. The size correction (after Kumagai and Oba) uses a static permittivity of 5.5 to 6.5 by axis.", "The remaining notes are on the crystal's structure and ground state.", "The gap of a halide in r²SCAN is typically 25 to 35% too narrow, by our tests."], "caution": "Some of these results are doubtful; see the notes after them.", "structure": {"cell": {"a": 4.744, "b": 14.141, "c": 4.575}, "sites": [["Mg", "4b", 0, 0.1887, 0.25], ["Ga", "4b", 0, 0.4083, 0.25], ["F", "4a", 0.6626, 0, 0], ["F", "8c", 0.1716, 0.3026, 0.0338], ["F", "8c", 0.1953, 0.1018, 0.9973]], "relaxed_in": "r²SCAN", "starting_structure": "a calculated one, made by putting other elements into a structure from the Materials Project or the Crystallography Open Database and relaxing it with the learned potential PET-OMat"}, "values": {"host_band_gap_eV": 8.34, "stable_charges": [2, 1, 0], "further_charges_may_be_stable": true, "transition_levels": [{"charges": "+2/+1", "above_valence_band_eV": 5.62, "below_conduction_band_eV": 2.72, "kind": "electron localised at the defect"}, {"charges": "+1/0", "above_valence_band_eV": null, "below_conduction_band_eV": null}], "formation_energy_with_fermi_level_at_valence_band_top_eV": {"+2": -9.67, "+1": -4.05, "0": null}, "formation_energy_with_fermi_level_in_mid_gap_eV": -1.33, "growth_for_these_energies": {"favours_the_defect": "most", "chemical_potentials_from_elements_at_0_K_eV": {"Mg": -3.77}, "in_equilibrium_with": ["the phases into which the crystal would decompose, in its place", "elemental Ga", "solid GaF₃ from the Materials Project", "solid MgF₂ from the Materials Project"]}, "opposite_growth": {"chemical_potentials_from_elements_at_0_K_eV": {"Mg": -9.33}, "in_equilibrium_with": ["the phases into which the crystal would decompose, in its place", "F₂ gas at 1000 K and 1 bar", "solid MgF₂ from the Materials Project"], "adds_to_formation_energy_eV": 5.56}, "unpaired_electrons": {"+2": 0, "+1": 1}, "capture_of_a_carrier": {"charge_before": 1, "captures": "hole", "zero_phonon_line_eV": 5.62, "relaxation_energy_eV": 2.51, "mean_phonon_energy_meV": 54, "huang_rhys_factor": 46.8, "classical_barrier_to_nonradiative_capture_eV": 0.96, "emission_peak_if_radiative_eV": 3.1, "emission_width_at_300_K_eV": 0.98}}, "ground_state": {"method": "r²SCAN", "program": "our DFT code", "energy_above_hull_meV_per_atom": 17, "magnetic_order": "none"}, "notes_on_the_results": {"notes": ["Aligned by the mean electrostatic potential, HSE06's valence-band top lies 1.14 eV below r²SCAN's, and its conduction-band bottom 0.41 eV above r²SCAN's, whose gap is 6.79 eV with the supercell's settings. Unless it is said below, a deep level stays put while those edges move, so its depth changes by that edge's shift.", "At the level (+2/+1) the electron is localised on a single Ga (one with 6 F neighbours). Its energy is taken from the orbital that it fills, in the distorted cell with that orbital empty, since r²SCAN would spread it out, and moves with the conduction-band bottom from r²SCAN to HSE06. The level (+1/0) isn't given: a further electron may well be held like the one before it, but this method can't show how deeply. It isn't known whether the defect can turn negative.", "At a charge of +2, it has 6 F at 1.95 Å. At a charge of +1 the defect has the localised electron. 54% of its orbital is on one Ga, with 34% in all on five F nearby. The Ga's 6 bonds to F, of 1.80 to 1.99 Å, lengthen by between 0.06 and 0.34 Å.", "These energies put the crystal 17 meV per atom above its competing phases of other formulas, which is within the functional's error, so it is taken as level with them, which narrows the chemical potentials' range or fixes them. From its element at 0 K, whatever else that would form, it costs 3.77 eV less.", "At a charge of +1 the defect can capture a hole from the valence-band top, which frees 5.62 eV. The atoms then move, by 2.9 amu^½ Å in mass-weighted distance, and give 2.51 eV to phonons, so the emission peaks at 3.10 eV. Of that relaxation, 0.58 eV is the correction for the cell's size, mostly for the ions' polarisation beyond it. The motion and its forces are only those within the cell. By the forces that set off that motion, the phonons' mean energy is 54 meV, and so the Huang–Rhys factor is 47. That makes the band 0.87 eV wide at half its height in the cold, and 0.98 eV at 300 K. The two states' parabolas cross 0.96 eV up, which is the classical barrier to capture without light. Any error in HSE06's gap passes into these energies. Stiff modes rule the phonons' mean energy, so the Huang–Rhys factor is a lower bound. The hole is taken from its band's edge, though by this method it first traps itself in this crystal, by 1.87 eV, which would lower the zero-phonon line by as much. In our tests in GaN, this method's emission peaks were 0.15 to 0.9 eV too low.", "These further numbers aren't settled. A state at a charge of 0 isn't counted, since this method can't put a further, loosely held electron on the same footing as the trapped first one. If it is counted, then by r²SCAN's own states, at +2, +1 and 0, without the trapped one, (+1/0) lies 0.43 eV below the conduction-band bottom. A carrier in a wide orbital is counted from its band edge there, and moves with it from r²SCAN to HSE06. The energy of so spread an electron depends on the cell. At its one k-point, the perfect crystal's lowest empty level lies 0.37 eV above the conduction-band bottom.", "By this method an electron also traps itself in the perfect crystal, by 0.63 eV, so no more than the rest of its depth binds it to the defect.", "These numbers aren't settled, and are only for information. With the Fermi level at the valence-band top, the formation energy came out at 4.09 eV or less at a charge of 0. A bound isn't a run's energy, but that of the next charge with a weakly bound carrier added.", "F₂ is taken as no richer than at 1000 K and 1 bar, and all else is at 0 K. With the Fermi level less than 4.83 eV above the valence-band top its energy is below zero, so it would form until it had pushed the Fermi level back.", "The size correction reaches 1.6 eV, so the energy at a charge of +2 is less sure. Only its likeliest places were calculated, so a lower one may have been missed. Only the nearest neighbours are listed, so longer bonds may be left out. HSE06 often makes so wide a gap too narrow, by a few tenths of an eV or, in the widest, by over 2 eV, so levels may lie further from one edge or both than is given, and one just inside the true gap may be missed. The edges' error also passes into the formation energies of charged states, and of those with a shallow or localised carrier."], "on_the_method": {"known_error": "This sort of defect wasn't checked systematically, but donors' levels deeper than 0.1 eV were 0.4 eV from measured ones on average, and anion vacancies' 0.6 eV; formation energies were 0.5 eV off for Schottky and Frenkel pairs, nearly all in halides, and a like calculation of neutral oxygen vacancies was 0.8 eV off."}}, "run_times": {"this_property": ["Our DFT code, r²SCAN single point (14 atoms, 75 k-points): 11 s on 4 vCPUs (Intel Xeon).", "Our DFT code, HSE06 single point (14 atoms, 36 k-points): 16 s on 16 vCPUs (AMD EPYC).", "Our DFT code, r²SCAN single point with band energies (14 atoms, 144 k-points, bands at 4 k-points): 12 s on 4 vCPUs (AMD EPYC).", "Our DFT code, r²SCAN DFPT Γ-point phonons, permittivity and Born charges with their ground state (14 atoms, 75 k-points, further k-points of its own for the field's response): 27 s on 16 vCPUs (AMD EPYC).", "pydefect, finite-size charge corrections, 11 runs: 2 to 4 s each on 4 vCPUs (AMD EPYC), summing to 31 s.", "Its runs, timed or not, include those on the perfect crystal, and any on an element, but not those behind its hull of competing phases."]}}